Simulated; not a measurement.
{"formula": "La2Ni7Al3", "space_group": "P2/m", "property": "orbital make-up of the electronic states", "method": {"name": "r²SCAN, with Löwdin's projections of the states", "program": "our DFT code", "known_error": "In our tests on 61 crystals, our DFT code and VASP agreed within 0.05 eV on a centre and 1 point on a share nine times in ten, but another choice of orbitals often changes a share by 10 to 60% of itself, and typically moves a centre by 0.1 eV, or by 0.3 for an early metal's d and 0.7 for a metal's p."}, "notes": ["Our DFT code projects the states on free atoms' orbitals, made orthogonal by Löwdin's method, and our own script averages over energy, so counts and shares are approximate.", "A shell's centre is the mean energy of the middle 80% of its filled states, over all its element's atoms, and its marks are the means around their 10% and 90% points. Its count includes its share of the bonds, so a formally empty shell has one too.", "Energies are from the Fermi level, and states are counted down to −12 eV, or −17 for La 5d and Al 3p. A shell may have gaps between its marks, so its centre is a mean and needn't be a level. Weight in a distant band can pull a mark far out, and the centre too.", "Densities of states are of both spins, and are converged to about 5%, except beside narrow peaks and in dips. Those at the Fermi level are averaged over about 0.1 eV, so beside a steep edge they take in its tail.", "The rest of the states lies in shells that aren't named, such as most elements' outer s, or in no orbital, as between the atoms. Most metals' empty p shells aren't projected on, so their neighbours' counts and shares take in part of that weight.", "The d shell of La is wide enough to take in part of the neighbours' states, so its weight in the filled states and at the Fermi level can be too high.", "The f shell of La is empty in the free atom, so its count is mixed in from other states, and its weight in the filled states and at the Fermi level depends much on the projection."], "structure": {"cell": {"a": 5.165, "b": 4.032, "c": 8.773, "beta": 91.26}, "sites": [["La", "2m", 0.2488, 0, 0.2364], ["Ni", "1b", 0, 0.5, 0], ["Ni", "1e", 0.5, 0.5, 0], ["Ni", "1f", 0, 0.5, 0.5], ["Ni", "2m", 0.2535, 0, 0.9164], ["Ni", "2m", 0.2512, 0, 0.5807], ["Al", "1h", 0.5, 0.5, 0.5], ["Al", "2n", 0.2392, 0.5, 0.7571]], "relaxed_in": "r²SCAN", "starting_structure": "a calculated one, made by putting other elements into a structure from the Materials Project or the Crystallography Open Database and relaxing it with the learned potential PET-OMat"}, "values": {"filled_shells": {"La 5d": {"electrons_per_atom": 2.5, "centre_eV": -2.68, "lower_mark_eV": -5.8, "upper_mark_eV": -0.5}, "La 4f": {"electrons_per_atom": 0.2, "centre_eV": -1.87, "lower_mark_eV": -3.7, "upper_mark_eV": -0.5}, "Ni 3d": {"electrons_per_atom": 8.9, "centre_eV": -1.84, "lower_mark_eV": -3.2, "upper_mark_eV": -0.8}, "Al 3p": {"electrons_per_atom": 2.4, "centre_eV": -3.38, "lower_mark_eV": -7.5, "upper_mark_eV": -0.8}}, "states_at_the_fermi_level_per_eV_per_atom": 0.66, "mean_states_per_eV_per_atom_in_ranges_from_the_fermi_level": {"−1.5 to 0 eV": 1.54, "−0.3 to 0 eV": 0.73, "0 to 0.3 eV": 0.67, "0 to 1.5 eV": 0.58}, "shares_at_the_fermi_level_percent": {"Ni 3d": 51, "La 5d": 17, "Al 3p": 16, "La 4f": 2, "the rest": 14}, "states_at_the_fermi_level_per_eV_per_atom_of_its_element": {"La 5d": 0.67, "La 4f": 0.065, "Ni 3d": 0.57, "Al 3p": 0.43}}, "ground_state": {"method": "r²SCAN", "program": "our DFT code", "energy_above_hull_meV_per_atom": 39, "magnetic_order": "none"}, "notes_on_the_results": {"notes": ["Within 1.5 eV of the Fermi level the density of states, per eV and atom and averaged over about 0.1 eV, is highest (3.39) at −1.00 eV. It stays above half of that from −1.28 to −0.78 eV. Within 1.5 eV of the Fermi level it is lowest (0.41) at the upper end of that range."]}, "run_times": {"this_property": ["Our DFT code, r²SCAN single point with density of states (12 atoms, 252 k-points, 1,664-point k-mesh for the density of states): 48 s on 16 vCPUs (AMD EPYC)."]}}